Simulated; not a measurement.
{"formula": "NH4CH2NS2", "space_group": "Pca2_1", "property": "band gap under pressure", "method": {"name": "r²SCAN+rVV10, from cells of slightly less and more volume with the shape and atoms relaxed, at 0 K", "program": "dft", "known_error": "In our tests of r²SCAN on nine mostly stiff crystals without moments, the gap's dE/d ln V was on average 1.0 eV from the measured one and its dE/dP 7 meV per GPa, though a soft crystal's error per GPa can be many times that."}, "notes": ["Its molecules, chains or layers are only weakly bound to one another, so the modulus, and any slope per GPa, is rough.", "The remaining notes are on the crystal's structure and ground state.", "In a crystal of molecules, the gap in r²SCAN+rVV10 was typically 35 to 45% narrower than by G₀W₀ in our tests."], "structure": {"cell": {"a": 8.109, "b": 5.518, "c": 10.568}, "sites": [["C", "4a", 0.0868, 0.1336, 0], ["H", "4a", 0.1527, 0.5225, 0.3849], ["H", "4a", 0.1634, 0.5153, 0.2253], ["H", "4a", 0.1883, 0.38, 0.8121], ["H", "4a", 0.2063, 0.0583, 0.1661], ["H", "4a", 0.2011, 0.6863, 0.8122], ["H", "4a", 0.2443, 0.8557, 0.0445], ["N", "4a", 0.1858, 0.0071, 0.0754], ["N", "4a", 0.232, 0.5261, 0.3076], ["S", "4a", 0.0032, 0.3998, 0.0554], ["S", "4a", 0.0493, 0.0307, 0.8494]], "relaxed_in": "r²SCAN+rVV10", "starting_structure": "a calculated one from the Materials Project"}, "values": {"gap_slope_with_pressure_meV_per_GPa": -80.2, "gap_slope_with_log_volume_eV": 1.27, "least_direct_gap_slope_with_log_volume_eV": 1.32, "hydrostatic_bulk_modulus_GPa": 15.9}, "ground_state": {"method": "r²SCAN+rVV10", "program": "dft", "energy_above_hull_meV_per_atom": 28, "band_gap_eV": 2.89, "magnetic_order": "none"}, "notes_on_the_results": {"notes": ["With 2% less and more volume (steps of 0.02 in ln V), and the shape and atoms relaxed, the pressure changes by +0.34 and −0.30 GPa, which is a bulk modulus of 15.9 GPa. Each 1% of volume changes a by 0.38%, b by 0.43% and c by 0.20%.", "The r²SCAN+rVV10 gap changes by −26 meV when squeezed and by +25 meV when stretched, so dE/d ln V is 1.27 eV and dE/dP is −80.2 meV per GPa.", "The least direct gap changes by −27 meV when squeezed and by +26 meV when stretched, so its dE/d ln V is 1.32 eV and its dE/dP is −83.3 meV per GPa."]}, "run_times": {"this_property": ["r²SCAN+rVV10 relaxation in a fixed cell, 6 runs (44 atoms, 90 k-points): from 12 s (1 step) to 69 s (6 steps) on 16 vCPUs, summing to 3.1 min.", "r²SCAN+rVV10 single point with band energies, 3 runs (44 atoms, 24 k-points, bands at 56 k-points): 17 to 37 s each on 16 vCPUs, summing to 84 s.", "Together these used 72 vCPU-minutes."]}}